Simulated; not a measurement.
{"formula": "LaCoZn2", "space_group": "Cmcm", "property": "magnetocrystalline anisotropy and orbital moments", "method": {"name": "r²SCAN with spin–orbit coupling, in the projected form, by second variation, summed by tetrahedra", "program": "dft", "known_error": "On 20 ferromagnetic metals in our tests, given their measured structures and orders, it had the measured easy direction for 16 and the anisotropy constant within a factor of two for 10, but another order can reverse its sign. r²SCAN has no unique form for spins that can tilt. On 60 random magnets with small cells, in the DFT code but with smearing, older PAW data and coarser k-meshes, the spin–orbit part in its multicollinear form, which we trust less, differed from the projected form's by a median of 21%, and had the other sign for 6. In the projected form, second variation came within 10% of self-consistent runs for 56 of the 58 of those that had both."}, "notes": ["The anisotropy is for 0 K, and includes the dipolar energy. We haven't tested the orbital moments against measurements.", "The remaining notes are on the crystal's structure and ground state.", "r²SCAN puts the magnetic metals Cr, Fe and Co too low in energy beside many of their compounds, so one that has been made can seem unstable, most of all where that element is among its competing phases.", "r²SCAN can give a metal moments that are too large, or that the real one lacks, and can choose the wrong order."], "caution": "The crystal's structure or ground state is in some doubt; see the notes after the results.", "structure": {"cell": {"a": 3.95, "b": 9.792, "c": 7.676}, "sites": [["La", "4c", 0, 0.0495, 0.25], ["Co", "4c", 0, 0.7941, 0.25], ["Zn", "8f", 0, 0.3331, 0.0485]], "relaxed_in": "r²SCAN", "starting_structure": "a calculated one from the Alexandria database"}, "values": {"anisotropy_constant_MJ_per_m3": 0.057, "anisotropy_energy_meV_per_magnetic_atom": 0.026, "easy_axis": "b", "hard_axis": "a", "direction_is_clear_of_the_k_point_error": true, "orbital_moments_μB": {"spins along b": {"La": 0.001, "Co": 0.069}, "spins along c": {"La": -0.003, "Co": 0.054}}}, "ground_state": {"method": "r²SCAN", "program": "dft", "energy_above_hull_meV_per_atom": 91, "magnetic_order": "antiferromagnetic", "kind_of_order_is_decided_in_this_method": false}, "notes_on_the_results": {"notes": ["In the calculated order, spins are parallel out to 3.95 Å, and opposed in all of the Co–Co pairs at 4.40 Å and in all at 5.28 Å. The real crystal's pattern can be another.", "Spin–orbit coupling is added to the collinear state by second variation. In r²SCAN the spin moments within atomic spheres are Co ±1.11 μB.", "The easiest direction is b. Spins along c cost 0.0265 meV per magnetic atom more, and along a, the hardest, 0.0623. The barrier between the first two is K = 0.057 MJ/m³, to within about 0.009 from the k-points and how they are summed.", "In meV per magnetic atom, the energy along c less that along b is made of +0.0316 from spin–orbit coupling in second variation with smearing, −0.0062 from removing the smearing and +0.0011 from the dipolar fields between the atoms (without a sample's shape). Half the change in each element's spin–orbit energy is La +0.0259, Co −0.0029, Zn +0.0094. That splits what two elements cause together equally between them, and would add up to the first part if second order were exact.", "Orbital moments are means over a site's atoms, projected on orthogonalised (Löwdin) atomic orbitals, in second variation, and positive where parallel to the atom's spin.", "The dipolar part is summed over the spin density of the run without spin–orbit coupling. It leaves out each atom's field on itself, taking an atom to be all the points that lie nearest to it. With touching spheres as the atoms, it would be +0.0008 meV per magnetic atom, in place of +0.0011.", "In its projected form, r²SCAN sees the spin density only along the direction that is being tested, so a tilt of the spins away from that direction has no exchange field.", "The finest k-mesh has 1,440 points. The directions' energies are summed on it by tetrahedra, which have no smearing but converge more slowly with the k-mesh. The density, the spin and orbital moments and the elements' shares have a Gaussian smearing of 0.1 eV. The PAW data and the cutoff, of 561 eV, are the defaults of the DFT code.", "The remaining notes are on the crystal's structure and ground state.", "The magnetic order is undecided, since the lowest states are too close to rank with confidence."]}, "run_times": {"this_property": ["r²SCAN single point (16 atoms, 180 k-points, spin-polarised): 31 s on 8 vCPUs (Intel Xeon).", "NumPy and SciPy, dipolar sum over the spin density: 5 s on 8 vCPUs (Intel Xeon).", "r²SCAN single point with force-theorem magnetic anisotropy, continued from the converged state (16 atoms, 180 k-points, 1,440-point k-mesh for the non-self-consistent bands, spin-polarised): 7.2 min on 8 vCPUs (Intel Xeon).", "Together these used 62 vCPU-minutes."]}}